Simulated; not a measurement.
{"formula": "In12Sn6Bi", "space_group": "R-3m", "property": "relaxed structure and formation energy", "method": {"name": "r²SCAN", "program": "dft", "known_error": "On alloys and other crystals with few anions or none in our tests, it missed measured formation enthalpies by 0.05 eV per atom and volumes by 1.5% on average. Its competing phases and elements may have used any of our builds. Put on one zero, their energies agreed within 0.13 meV per atom in nine of ten, but about one magnetic run in fifty ended in another state."}, "notes": ["A learned potential took the relaxation's first steps, and DFT finished it. No distortion of lower symmetry was looked for, except any that an order of spins or orbitals brings, so the crystal may be unstable against one.", "The hull is built from a list of measured and predicted phases of these elements, in the same method. Most of those were relaxed by a learned potential and then loosely by DFT, which in a few left the potential's cell as it was.", "Without spin–orbit coupling, which lowers free atoms of Tl, Pb, Bi and Po, the cohesive energy is too high.", "The states at the Fermi level are averaged over about 0.1 eV.", "A label such as In1 counts that element's sites, in the structure's order.", "The formation energy is relative to tetragonal In, grey Sn and rhombohedral Bi.", "Our list of phases has no other structure of this formula, so none was compared.", "r²SCAN puts grey tin, the reference for Sn, about 0.1 eV per atom too far below white tin, the metal (against the real difference in Mehl et al., arXiv:2010.07168). So a metal's formation energy can be about 0.1 eV too high for each Sn atom, as our fit to measured intermetallics also finds, with a wide scatter. That changes its energy above the hull only where elemental Sn is a competing phase."], "values": {"formation_energy_eV_per_atom": 0.073, "energy_above_hull_meV_per_atom": 94, "cohesive_energy_eV_per_atom": 2.59, "band_gap_eV": 0.0, "states_at_fermi_level_per_eV_per_atom": 0.42, "unenhanced_sommerfeld_coefficient_mJ_per_K2_per_mol_of_atoms": 1.0, "density_g_per_cm3": 6.92, "volume_Å3_per_atom": 29.04, "magnetic_order": "none", "formation_energy_with_spin_orbit_eV_per_atom": 0.074, "band_gap_with_spin_orbit_eV": 0.0, "states_at_fermi_level_with_spin_orbit_per_eV_per_atom": 0.41, "dimensions_of_bonding": 3, "is_polar": false, "nearest_neighbours_Å": {"In–Sn": 3.08, "In–Bi": 3.14}, "neighbours": {"In1": "4 Sn (2 at 3.08 and 2 at 3.20 Å) and 5 In (2 at 3.20, 2 at 3.28 and 1 at 3.45 Å)", "In2": "1 Bi at 3.14 Å, 4 Sn (1 at 3.16, 1 at 3.28 and 2 at 3.29 Å) and 4 In (2 at 3.20 and 2 at 3.69 Å)", "Sn": "8 In at 3.08 to 3.29 Å and 2 Sn at 3.52 Å", "Bi": "6 In at 3.14 Å"}, "lowest_mixture_of_other_formulas": [{"formula": "In", "space_group": "Cmce", "share_of_atoms": 0.579, "formation_energy_eV_per_atom": -0.019, "lies_below_the_elements_reference": true, "structure_is_by_analogy": true}, {"formula": "Sn", "share_of_atoms": 0.316}, {"formula": "InBi", "space_group": "F-43m", "share_of_atoms": 0.105, "formation_energy_eV_per_atom": -0.087, "structure_is_from": "the Materials Project"}], "energy_above_that_mixture_meV_per_atom": 94}, "structure": {"cell": {"a": 14.432, "c": 9.176}, "sites": [["In", "18f", 0.3806, 0, 0], ["In", "18h", 0.0853, 0.9147, 0.7512], ["Sn", "18h", 0.1303, 0.8697, 0.0727], ["Bi", "3b", 0, 0, 0.5]], "relaxed_in": "r²SCAN", "before_relaxation": {"source": "a calculated one from the Alexandria database", "space_group": "R-3m", "cell": {"a": 14.214, "c": 9.657}, "sites": [["In", "18f", 0.3852, 0, 0], ["In", "18h", 0.0825, 0.9175, 0.7524], ["Sn", "18h", 0.1283, 0.8717, 0.0639], ["Bi", "3b", 0, 0, 0.5]]}}, "notes_on_the_results": {"notes": ["The values with spin–orbit coupling rest on a further run, with no atom moved. All the others leave it out. The coupling's change in the states at the Fermi level is only rough, above all near a band's edge, since its tetrahedra aren't corrected for the bands' curvature.", "The InBi in the mixture lies 63 meV per atom below a measured form, which is in space group P4/nmm (COD 9008957).", "No moments survive from a start with parallel spins."]}, "run_times": {"relaxation_and_ground_state": ["The learned potential PET-MAD, first guess at the structure, which DFT may not use (19 atoms): 14 s on 4 vCPUs (AMD EPYC).", "r²SCAN single point, 2 runs (19 atoms): 25 s (4×4×4 k-mesh, light settings) and 31 s (3×3×3 k-mesh, spin-polarised) on 4 vCPUs (Intel Xeon).", "r²SCAN single point, 2 runs (19 atoms): 15 s (4×4×4 k-mesh, spin-polarised, light settings) and 21 s (6×6×6 k-mesh) on 16 vCPUs (Intel Xeon).", "r²SCAN relaxation (19 atoms, 80 k-points, 5 steps): 22 s on 16 vCPUs (Intel Xeon).", "r²SCAN single point with band energies (19 atoms, 5×5×5 k-mesh, bands at 66 k-points): 43 s on 16 vCPUs (Intel Xeon).", "r²SCAN single point with density of states (19 atoms, 32 k-points, 256-point k-mesh for the density of states): 21 s on 16 vCPUs (Intel Xeon).", "r²SCAN+SOC single point with density of states (19 atoms, 32 k-points, 256-point k-mesh for the density of states): 38 s on 16 vCPUs (Intel Xeon).", "Together these used 47 vCPU-minutes."]}}